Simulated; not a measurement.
{"formula": "CsLiBeCl4", "space_group": "P2_1/m", "property": "electric field gradients and quadrupole couplings", "method": {"name": "r²SCAN+rVV10", "program": "dft", "known_error": "In our tests on 74 crystals, 83 quadrupole couplings of various elements lay typically 10% from the measured ones, and within 25% four times in five, though small ones can be far off."}, "notes": ["The gradients are for atoms at rest. Vzz is the tensor's principal value of largest size. A coupling is the size of eQVzz/h, for the isotope's tabulated quadrupole moment Q (Stone, IAEA, INDC(NDS)-0833, 2021). A site's number counts its element's sites in the structure's order.", "The remaining notes are on the crystal's structure and ground state.", "The gap of a halide in r²SCAN+rVV10 is typically 25 to 35% too narrow, by our tests."], "caution": "Some of these results are doubtful; see the notes after them.", "values": {"sites": {"Cs": {"Vzz_1e21_V_per_m2": 1.88, "asymmetry": 0.7, "isotope": "133Cs", "quadrupole_coupling_size_MHz": 0.156, "highest_NQR_line_MHz": 0.032}, "Li": {"Vzz_1e21_V_per_m2": -0.017, "asymmetry": 0.98, "isotope": "7Li", "quadrupole_coupling_size_MHz": 0.017, "highest_NQR_line_MHz": 0.01}, "Be": {"Vzz_1e21_V_per_m2": -0.13, "asymmetry": 0.94, "isotope": "9Be", "quadrupole_coupling_size_MHz": 0.166, "highest_NQR_line_MHz": 0.095}, "Cl1": {"Vzz_1e21_V_per_m2": 9.99, "asymmetry": 0.66, "Vzz_axis": "towards a neighbouring Be", "isotope": "35Cl", "quadrupole_coupling_size_MHz": 19.7, "highest_NQR_line_MHz": 10.6}, "Cl2": {"Vzz_1e21_V_per_m2": 8.96, "asymmetry": 0.15, "Vzz_axis": "towards a neighbouring Be", "isotope": "35Cl", "quadrupole_coupling_size_MHz": 17.7, "highest_NQR_line_MHz": 8.89}, "Cl3": {"Vzz_1e21_V_per_m2": 7.71, "asymmetry": 0.16, "Vzz_axis": "towards a neighbouring Be", "isotope": "35Cl", "quadrupole_coupling_size_MHz": 15.2, "highest_NQR_line_MHz": 7.65}}}, "structure": {"cell": {"a": 5.661, "b": 6.898, "c": 9.062, "beta": 106.63}, "sites": [["Cs", "2e", 0.2375, 0.25, 0.382], ["Li", "2e", 0.6246, 0.25, 0.9971], ["Be", "2e", 0.1302, 0.25, 0.7959], ["Cl", "2e", 0.0371, 0.25, 0.992], ["Cl", "2e", 0.842, 0.25, 0.6076], ["Cl", "4f", 0.355, 0.014, 0.7967]], "relaxed_in": "r²SCAN+rVV10", "starting_structure": "a calculated one from the Alexandria database"}, "ground_state": {"method": "r²SCAN+rVV10", "program": "dft", "energy_above_hull_meV_per_atom": 18, "magnetic_order": "none"}, "notes_on_the_results": {"notes": ["By Löwdin's projections, Cl1's p orbital along the axis of Vzz holds 1.69 electrons, and the two across it 1.89 each on average; Cl2's p orbital along the axis of Vzz holds 1.68 electrons, and the two across it 1.85 each on average; Cl3's p orbital along the axis of Vzz holds 1.71 electrons, and the two across it 1.88 each on average. These counts move charge from anions to cations, so they compare only between sites with like neighbours, and to about 0.03 electron. In our tests such counts followed large changes of a gradient, but not always those of about 10%.", "Where the asymmetry is near 1, Vzz's sign and axis say little."]}, "run_times": {"this_property": ["r²SCAN+rVV10 single point with electric field gradients (14 atoms, 126 k-points): 4 s on 16 vCPUs (AMD EPYC).", "r²SCAN+rVV10 single point (14 atoms, 126 k-points): 15 s on 16 vCPUs (Intel Xeon).", "Together these used 5.1 vCPU-minutes."]}}